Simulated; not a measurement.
{"formula": "Sc4Zr3O12", "space_group": "P1", "property": "band gap", "method": {"name": "HSE06, without phonons or spin–orbit coupling, but for the values that name the coupling", "program": "dft"}, "notes": ["HSE06's band edges were sought on its k-mesh, at points where the ground state's bands lie at or near their edges, and where its own levels pointed to a narrower gap. So a place that symmetry doesn't fix is usually taken from those bands, and is only rough.", "Coordinates of k are in the reciprocal axes of the conventional cell."], "values": {"band_gap_eV": 5.76, "gap_type": "indirect, but nearly direct", "valence_top_at": "near k = (0.33, −0.24, 0.19)", "conduction_bottom_at": "zone-boundary point k = (0.5, −0.5, 0)", "least_direct_gap_eV": 5.78, "least_direct_gap_at": "zone-boundary point k = (0.5, −0.5, 0)", "band_gap_with_spin_orbit_eV": 5.76}, "structure": {"cell": {"a": 6.148, "b": 6.172, "c": 12.327, "alpha": 99.58, "beta": 99.46, "gamma": 99.53}, "sites": [["Sc", "1a", 0, 0, 0], ["Sc", "1a", -0.0036, 1.0004, 0.4964], ["Sc", "1a", 0.2786, 0.214, 0.3143], ["Sc", "1a", 0.4565, 0.7519, 0.9606], ["Sc", "1a", 0.5304, 0.2878, 0.0876], ["Sc", "1a", 0.5275, 0.2788, 0.5841], ["Sc", "1a", 0.7449, 0.9214, 0.7268], ["Sc", "1a", 0.816, 0.4629, 0.3524], ["Zr", "1a", 0.1322, 0.5998, 0.6533], ["Zr", "1a", 0.1349, 0.6007, 0.1558], ["Zr", "1a", 0.2754, 0.2128, 0.8136], ["Zr", "1a", 0.4465, 0.7428, 0.4632], ["Zr", "1a", 0.7478, 0.9195, 0.2256], ["Zr", "1a", 0.8236, 0.4719, 0.8517], ["O", "1a", 0.0364, 0.6647, 0.9961], ["O", "1a", 0.0547, 0.667, 0.4943], ["O", "1a", 0.0765, 0.9292, 0.2027], ["O", "1a", 0.08, 0.9204, 0.7092], ["O", "1a", 0.1988, 0.286, 0.1084], ["O", "1a", 0.1977, 0.2773, 0.617], ["O", "1a", 0.2158, 0.5406, 0.8192], ["O", "1a", 0.2352, 0.5471, 0.3163], ["O", "1a", 0.3167, 0.0249, 0.4445], ["O", "1a", 0.3166, 0.0271, 0.9418], ["O", "1a", 0.4545, 0.7101, 0.1262], ["O", "1a", 0.4558, 0.7009, 0.6283], ["O", "1a", 0.5606, 0.1808, 0.2462], ["O", "1a", 0.5592, 0.1841, 0.7476], ["O", "1a", 0.559, 0.4283, 0.4488], ["O", "1a", 0.5593, 0.4272, 0.9443], ["O", "1a", 0.707, 0.7851, 0.3674], ["O", "1a", 0.7129, 0.7837, 0.8648], ["O", "1a", 0.7196, 0.0301, 0.0673], ["O", "1a", 0.7156, 0.0203, 0.5669], ["O", "1a", 0.811, 0.5082, 0.6855], ["O", "1a", 0.81, 0.5276, 0.1884], ["O", "1a", 0.9563, 0.1883, 0.8686], ["O", "1a", 0.957, 0.1844, 0.3671]], "relaxed_in": "r²SCAN", "starting_structure": "a calculated one from the Materials Project"}, "ground_state": {"method": "r²SCAN", "program": "dft", "energy_above_hull_meV_per_atom": 20, "band_gap_eV": 4.58, "magnetic_order": "none"}, "notes_on_the_results": {"notes": ["Spin–orbit coupling doesn't change the gap in r²SCAN on this structure, and so is taken not to change HSE06's."], "on_the_method": {"known_error": "In our tests on crystals other than halides to which it gave 4 to 6 eV, HSE06 missed 14 measured band gaps by 0.4 eV on average, nearly always too narrow, and 28 edges of absorption by as much, either way."}}, "run_times": {"this_property": ["HSE06 single point with band energies (38 atoms, 18 k-points, bands at 10 k-points): 2.3 min on 16 vCPUs (AMD EPYC).", "r²SCAN+SOC single point with band energies (38 atoms, 24 k-points, with a search for the band edges over many further k-points): 4.0 min on 16 vCPUs (AMD EPYC).", "Together these used 1.7 vCPU-hours.", "Of these, the runs added for a study of the band edges with spin–orbit coupling (methods run: r²SCAN+SOC) used 64 vCPU-minutes.", "A calculation may also rest on runs that weren't added for it."]}}